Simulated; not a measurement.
{"formula": "LaRhGa2", "space_group": "P2_1/m", "property": "plasma frequency and Fermi velocity", "method": {"name": "r²SCAN", "program": "The DFT code and BoltzTraP2 26.3.1", "known_error": "In our tests on 28 metals, its plasma frequencies missed the measured ones by 13% in the median and were mostly too high, most of all in the magnets Fe and FeSn, at 1.7 and 2.6 times the measured."}, "notes": ["BoltzTraP2 interpolated the bands from 1025 irreducible k-points. The sums over the Fermi surface are at 300 K, without spin–orbit coupling. The plasma frequency is Drude's, unscreened. All electrons are taken to have one mean free path λ, which isn't calculated. Correlations that make electrons heavier are left out."], "values": {"plasma_frequency_eV": 3.89, "rms_fermi_velocity_1e5_m_per_s": 4.88, "resistivity_times_mean_free_path_1e-16_ohm_m2": 16.7, "lowest_plasma_frequency_eV": 3.74, "highest_plasma_frequency_eV": 4.1, "resistivity_times_mean_free_path_along_best_axis_1e-16_ohm_m2": 15.0, "resistivity_times_mean_free_path_along_worst_axis_1e-16_ohm_m2": 18.0}, "structure": {"cell": {"a": 4.249, "b": 7.319, "c": 5.573, "beta": 112}, "sites": [["La", "2e", 0.0601, 0.25, 0.1237], ["Rh", "2e", 0.796, 0.25, 0.5845], ["Ga", "4f", 0.3426, 0.054, 0.6802]], "relaxed_in": "r²SCAN", "starting_structure": "a calculated one from the Alexandria database"}, "ground_state": {"method": "r²SCAN", "program": "dft", "energy_above_hull_meV_per_atom": 55, "magnetic_order": "none"}, "notes_on_the_results": {"notes": ["The plasma frequency is 4.10 eV along b, 3.82 along [10−1] and 3.74 at 16° from [101], with a root mean square of 3.89. On their own k-mesh, these sums have 0.49 states per eV and atom at the Fermi level.", "The resistivity times λ is 15.0 × 10⁻¹⁶ Ω m² along b, 17.3 at 5° from c and 18.0 at 5° from the normal to the bc plane, with a harmonic mean of 16.7.", "The remaining notes are on the crystal's structure and ground state.", "The crystal's structure is within 0.1 Å of space group Cmcm."]}, "run_times": {"this_property": ["r²SCAN single point with band energies, 5 runs (8 atoms, 280 k-points): from 8 s (bands at 320 k-points) to 21 s (bands at 382 k-points) on 16 vCPUs, summing to 61 s.", "BoltzTraP2, band interpolation and Boltzmann transport, 3 runs (8 atoms, 5 bands): from 4 s (160 irreducible k-points) to 7 s (1,025 irreducible k-points) on 4 vCPUs (Intel Xeon), summing to 16 s.", "Together these used 17 vCPU-minutes."]}}